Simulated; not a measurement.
{"formula": "LiNO3", "space_group": "R-3c", "property": "electric field gradients and quadrupole couplings", "method": {"name": "r²SCAN", "program": "dft", "known_error": "In our tests on 74 crystals, 83 quadrupole couplings of various elements lay typically 10% from the measured ones, and within 25% four times in five, though small ones can be far off."}, "notes": ["The gradients are for atoms at rest. Vzz is the tensor's principal value of largest size. A coupling is the size of eQVzz/h, for the isotope's tabulated quadrupole moment Q (Stone, IAEA, INDC(NDS)-0833, 2021).", "The remaining notes are on the crystal's structure and ground state.", "The gap in r²SCAN is typically 20 to 30% too narrow, by our tests."], "caution": "Some of these results are doubtful; see the notes after them.", "structure": {"cell": {"a": 4.676, "c": 14.959}, "sites": [["Li", "6b", 0, 0, 0], ["N", "6a", 0, 0, 0.25], ["O", "18e", 0.2675, 0, 0.25]], "relaxed_in": "r²SCAN", "starting_structure": "a calculated one from the Materials Project"}, "values": {"sites": {"Li": {"Vzz_1e21_V_per_m2": -0.056, "asymmetry": 0.0, "isotope": "7Li", "quadrupole_coupling_size_MHz": 0.055, "highest_NQR_line_MHz": 0.027}, "N": {"Vzz_1e21_V_per_m2": -0.42, "asymmetry": 0.0, "Vzz_axis": "along c", "isotope": "14N", "quadrupole_coupling_size_MHz": 0.209, "highest_NQR_line_MHz": 0.157}, "O": {"Vzz_1e21_V_per_m2": 21.7, "asymmetry": 0.84, "isotope": "17O", "quadrupole_coupling_size_MHz": 13.4, "highest_NQR_line_MHz": 3.64}}}, "ground_state": {"method": "r²SCAN", "program": "dft", "energy_above_hull_meV_per_atom": 0, "magnetic_order": "none"}, "notes_on_the_results": {"notes": ["By Löwdin's projections, N's p orbital along the axis of Vzz holds 1.14 electrons, and the two across it 0.98 each on average. These counts move charge from anions to cations, so they compare only between sites with like neighbours, and to about 0.03 electron. In our tests an imbalance of under 0.2 electron followed the gradient poorly.", "Where the asymmetry is near 1, Vzz's sign and axis say little."]}, "run_times": {"this_property": ["r²SCAN single point with electric field gradients (10 atoms, 448 k-points): 3 s on 4 vCPUs (AMD EPYC).", "r²SCAN single point (10 atoms, 448 k-points): 7 s on 4 vCPUs (AMD EPYC).", "Together these used 40 vCPU-seconds."]}}